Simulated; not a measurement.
{"formula": "Y4ScRh5", "space_group": "P4/mmm", "property": "surface energy and work function", "of": {"face": "(1 0 0)", "terminations": ["Y4Sc, with 5 Rh at 1.68 Å beneath it as cut", "5 Rh, with Y4Sc at 1.68 Å beneath it as cut"]}, "method": {"name": "r²SCAN on a slab", "program": "dft", "known_error": "In our r²SCAN tests, work functions were 0.2 eV too low on average and up to 0.7 (37 faces of 16 crystals), and five elements' mean surface energies within 21% of measurement; compounds' are untested."}, "notes": ["The surface stress is rough: in our test on one face of a metal, it went from 0.8 to 1.9 N/m with the mesh and the thickness.", "The slab's two sides differ, so its energy and stress are their means, and any pair of numbers is in the order of the terminations.", "The slab is bare and stoichiometric. A learned potential (PET-OMat) chose its cut and starting positions, from which r²SCAN relaxed it, with its middle held. A reconstruction may have been missed, and no other thickness was tried."], "values": {"mean_surface_energy_J_per_m2": 2.01, "work_function_eV": [3.44, 4.06], "mean_tensile_surface_stress_averaged_over_directions_N_per_m": -0.3, "outer_atoms_move_out_from_slab_middle_A": [{"Y": -0.01, "Sc": -0.26}, {"Rh": -0.36}]}, "structure": {"cell": {"a": 3.359, "c": 17.05}, "sites": [["Y", "2g", 0, 0, 0.194], ["Y", "2g", 0, 0, 0.3979], ["Sc", "1a", 0, 0, 0], ["Rh", "1d", 0.5, 0.5, 0.5], ["Rh", "2h", 0.5, 0.5, 0.0897], ["Rh", "2h", 0.5, 0.5, 0.2955]], "relaxed_in": "r²SCAN", "starting_structure": "a calculated one from the Alexandria database", "slab": {"atoms": 40, "thickness_A": 13.4, "surface_cell": {"a": 3.36, "b": 17.05, "gamma": 90.0}}}, "ground_state": {"method": "r²SCAN", "program": "dft", "energy_above_hull_meV_per_atom": 18, "magnetic_order": "none"}, "notes_on_the_results": {"notes": ["The cut breaks 27.9 Y–Rh (2.94 to 2.97 Å), 8.7 Rh–Rh (3.36 Å), 7.0 Sc–Rh (2.83 Å), 7.0 Y–Y (3.36 Å) and 1.7 Sc–Sc (3.36 Å) bonds per nm², for the two new faces together.", "Another cut of this face gives 1.87 J/m², as the mean of its two sides."]}, "run_times": {"this_property": ["The learned potential PET-OMat, first guess at the structure, which DFT may not use (10 atoms): 6 s on 4 vCPUs (AMD EPYC).", "The learned potential PET-OMat, screening and relaxations of candidate slabs, 3 runs (at most 112 atoms): from 27 s (1 face) to 2.6 min (15 faces) on 16 vCPUs, summing to 3.7 min.", "r²SCAN relaxation in a fixed cell, 7 runs (cell with vacuum): from 19 s (10 atoms, 121 k-points, 4 steps) to 2.9 min (40 atoms, 33 k-points, 5 steps) on 16 vCPUs (Intel Xeon), summing to 10 min.", "r²SCAN single point, 10 runs: from 15 s (10 atoms, 1,156 k-points) to 3.0 min (50 atoms, 48 k-points, cell with vacuum) on 16 vCPUs (Intel Xeon), summing to 12 min.", "r²SCAN single point (10 atoms, 289 k-points, cell with vacuum): 79 s on 4 vCPUs (Intel Xeon).", "Together these used 6.9 vCPU-hours.", "These runs were for 7 cuts of its faces together."]}}